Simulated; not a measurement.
{"formula": "GeSe2", "space_group": "Ibam", "property": "lattice thermal conductivity", "of": {"temperature_K": 300}, "method": {"name": "the phonons' Boltzmann equation by relaxation times, with three-phonon and isotope scattering, and wave-like tunnelling between branches, on forces from r²SCAN+rVV10", "program": "The DFT code and phono3py 4.13, with our own scripts for the force constants", "known_error": "In our tests near 300 K, some in PBEsol, crystals that were too anharmonic for this method or had imaginary modes came out at 0.3 to 4 times the measured value."}, "notes": ["Wavevectors q are in the reciprocal axes of the conventional cell.", "The remaining notes are on the crystal's structure and ground state.", "The gap in r²SCAN+rVV10 is typically 20 to 30% too narrow, by our tests."], "caution": "Some of these results are doubtful; see the notes after them.", "values": {"conductivity_W_per_m_K": null}, "structure": {"cell": {"a": 6.254, "b": 9.082, "c": 6.135}, "sites": [["Ge", "4a", 0, 0, 0.25], ["Se", "8j", 0.2165, 0.1319, 0]], "relaxed_in": "r²SCAN+rVV10", "starting_structure": "a calculated one from the Alexandria database"}, "ground_state": {"method": "r²SCAN+rVV10", "program": "dft", "energy_above_hull_meV_per_atom": 40, "magnetic_order": "none"}, "notes_on_the_results": {"notes": ["The conductivity isn't settled, since the fitted force constants give imaginary phonons, among them one of 3i cm⁻¹ at q = (3/11, 0, 0) (in the Brillouin zone of Ibam), moving the atoms mostly along c, with 68% of its kinetic energy on Se and 32% on Ge, which may be the fit's error or a real instability.", "With the imaginary modes simply left out, phono3py gives 3.8 W/(m K) at 300 K, as a mean over directions, with principal values from 0.56 to 10. That is by relaxation times and tunnelling, and without four-phonon scattering. It may be far off, and counts as no value. In our test in DFT, five real crystals with modes of up to 110i cm⁻¹ came out at 0.3 to 1.9 times their measured conductivities.", "In its harmonic spectrum, by frozen waves, a mode at Γ or on the zone's boundary is too soft, beside the calculation's noise, to be sure of its frequency or that it's real.", "The remaining notes are on the crystal's structure and ground state.", "The crystal lies 40 meV per atom above another structure of this formula, one from the Materials Project in space group I-42d, whose strongest bonds, judged by their lengths, form a three-dimensional network."]}, "run_times": {"this_property": ["Drawing of randomly displaced supercells: 1 s on 4 vCPUs (Intel Xeon).", "r²SCAN+rVV10 single point, 88 runs: from 7 s (30 atoms, 9 k-points) to 23 s (30 atoms, 16 k-points) on 16 vCPUs, summing to 18 min.", "r²SCAN+rVV10 single point, 72 runs: from 15 s (18 atoms, 12 k-points) to 29 s (24 atoms, 9 k-points) on 4 vCPUs (AMD EPYC), summing to 27 min.", "r²SCAN DFPT permittivity and Born charges with their ground state (6 atoms, 5×5×5 k-mesh, further k-points of its own for the field's response): 16 s on 16 vCPUs (AMD EPYC).", "phono3py, harmonic phonons, after a fit of force constants to given forces (6 atoms, 2,178 q-points): 13 s on 16 vCPUs (Intel Xeon).", "phono3py, phonon Boltzmann transport by relaxation times with three-phonon scattering, after a fit of force constants to given forces (6 atoms, 2,178 q-points): 2.9 min on 16 vCPUs (Intel Xeon).", "Together these used 7.4 vCPU-hours."]}}